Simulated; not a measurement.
{"formula": "Ba2AuZn3Ga4", "space_group": "P-4m2", "property": "optical response and colour of a metal", "method": {"name": "r²SCAN", "program": "dft", "known_error": "In our tests on 21 metals, its reflectance near 633 nm missed the measured one by 4 percentage points in the median, but by 19 to 28 in copper, TiN and AuAl₂, and in an earlier test by 38 in VN."}, "notes": ["The spectrum is that of independent particles, without local fields or spin–orbit coupling. The free electrons' damping isn't calculated, but taken as 0.1 eV. The transitions between bands are smeared by 0.1 eV, and their lifetimes, which would smooth peaks and dips, are left out.", "A reflectance is a flat surface's at normal incidence, and the colour is that of its mirror reflection in daylight. They and ε are means over polarisations. The film is free-standing and has that mean ε, and the sunlight is AM1.5G. The sphere is far smaller than the wavelength, and a value for a range is a mean over photon energy.", "The lowest plasmon is taken as the first energy at which ε₁ rises through zero with an ε₂ under 2, or under 5 if that zero is sharp. The strongest peak of energy loss can lie far higher. Over 8 eV ε₁ often grazes zero, so the plasmon can be many eV wide, and another zero could have counted. Its energy hasn't been tested against measurement."], "values": {"unscreened_plasma_energy_of_free_electrons_eV": 4.86, "least_unscreened_plasma_energy_over_polarisations_eV": 3.81, "polarisation_of_plasmon_and_onset": "across c", "lowest_plasmon_eV": 10.98, "interband_onset_eV": null, "reflectance_percent": {"450 nm": 52, "550 nm": 55, "633 nm": 58, "650 nm": 60}, "permittivity_at_633_nm": {"ε1": -6.1, "ε2": 15}, "interband_ε2": {"0.5 eV": 55, "0.75 eV": 28, "1 eV": 25, "1.25 eV": 27, "1.5 eV": 24, "2 eV": 15, "3 eV": 11, "5 eV": 6.0}, "plasmonic_quality_−ε1/ε2_at_633_nm": 0.4, "colour_CIELAB": {"L*": 79, "a*": 2, "b*": 3, "C*": 3}, "sunlight_absorbed_by_an_opaque_piece_percent": 37, "daylight_through_a_10_nm_film_percent": 29, "width_of_hyperbolic_range_eV": 0.0, "absorption_of_a_small_sphere_in_water_um2_per_um3": {"400 to 700 nm": 19, "700 to 1350 nm": 5.6}, "mean_interband_ε2_from_800_to_2500_nm": 29}, "structure": {"cell": {"a": 4.536, "c": 10.799}, "sites": [["Ba", "2g", 0, 0.5, 0.2495], ["Au", "1a", 0, 0, 0], ["Zn", "1b", 0.5, 0.5, 0], ["Zn", "2g", 0, 0.5, 0.6264], ["Ga", "1c", 0.5, 0.5, 0.5], ["Ga", "1d", 0, 0, 0.5], ["Ga", "2g", 0, 0.5, 0.8758]], "relaxed_in": "r²SCAN", "starting_structure": "a calculated one from the Alexandria database"}, "ground_state": {"method": "r²SCAN", "program": "dft", "energy_above_hull_meV_per_atom": 61, "magnetic_order": "none"}, "notes_on_the_results": {"notes": ["The free electrons' plasma energy is 4.86 eV (5.3 across c and 3.8 along c). The plasmon is given for light polarised across c, where the crystal conducts best. With the transitions between bands, the lowest plasmon lies at 10.98 eV, where that polarisation's ε₁ rises through zero and ε₂, with the free electrons' part, is 0.76.", "For light polarised across c, the ε₂ of the transitions between bands is already over 1 at 0.3 eV, the lowest energy that is looked at, so no onset is given. A clear window, in which it stays under 1 just above the plasmon, is looked for only where the plasmon lies under 5 eV.", "At 633 nm, depending on the polarisation, it reflects 61% across c and 53% along c, a contrast of 8 points.", "The absorption of a small sphere of it in water has no strong, clear peak between 0.5 and 5 eV, but rises to 92 μm² per μm³ by 5 eV. The sphere's plasmon needs ε₁ near −3.5 and a small ε₂.", "From 2.33 eV to 3.22 eV, ε₁ is negative for one polarisation and positive for another, and that is the widest of several such stretches. But to count as hyperbolic it has to be larger in size than ε₂ in both, and no such range is 0.05 eV wide. Within that stretch it comes nearest at 2.48 eV, where ε is −6.1 + 14i across c and 1.7 + 10i along c."]}, "run_times": {"this_property": ["r²SCAN single point with independent-particle optics (10 atoms, 256 k-points, 128-point k-mesh for the optics, 139 bands, k·p interpolation between the k-points): 2.2 min on 4 vCPUs (AMD EPYC)."]}}